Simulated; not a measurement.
{"formula": "Cs3Y(PO4)2", "space_group": "P2_1", "property": "point defect", "of": {"defect": "F on O's site", "site": ["O", "2a", 0.434, 0.3152, 0.9904]}, "method": {"name": "r²SCAN supercell at one k-point, searched from several starting structures in PBEsol, corrected for its size, and set against HSE06's band edges", "program": "VASP 6.6.1, with our DFT code for the band edges and the permittivity, and pydefect 0.10.1 for the correction"}, "notes": ["Charges from +1 to −1 were calculated, in a supercell of 56 atoms whose images lie 10.3 Å apart. There, at one mean-value k-point, away from Γ, VASP relaxed 13 defect structures with PBEsol, and then, with r²SCAN, the best at each charge that the defect held. A relaxation stops, often at its first step in the second functional, once it is predicted to gain under 4 meV more in the first or 8 meV in the second, and that gain is counted. One that runs out of steps may have up to 50 meV left. The size correction (after Kumagai and Oba) uses a static permittivity of 7.4 to 8.8 by axis. Of three sites it is on the one that is lowest at a charge of +1, by 0.21 and 0.33 eV in PBEsol. Its other charges were started only there, and on another site its levels may differ. Of the 16 sites that O has, only three were calculated.", "The remaining notes are on the crystal's structure and ground state.", "The gap in r²SCAN is typically 20 to 30% too narrow, by our tests."], "values": {"host_band_gap_eV": 6.26, "stable_charges": [1, -1], "transition_levels": [{"charges": "+1/-1", "above_valence_band_eV": 4.14, "below_conduction_band_eV": 2.12}], "formation_energy_with_fermi_level_at_valence_band_top_eV": {"+1": -2.6, "-1": 5.68}, "formation_energy_with_fermi_level_in_mid_gap_eV": 0.52, "growth_for_these_energies": {"favours_the_defect": "most", "chemical_potentials_from_elements_at_0_K_eV": {"F": -4.2, "O": -3.54}, "in_equilibrium_with": ["solid YPO₄ from the Materials Project", "solid Cs₃P₁₁ (structure by analogy)", "solid Cs₃YF₆ (structure by analogy)", "solid Cs₂PO₃F from the Materials Project"]}}, "structure": {"cell": {"a": 10.253, "b": 10.378, "c": 10.591, "beta": 107.64}, "sites": [["Cs", "2a", 0.0099, 0, 0.2952], ["Cs", "2a", 0.0315, 0.35, 0.1659], ["Cs", "2a", 0.2728, 0.0624, 0.0662], ["Cs", "2a", 0.2811, 0.4776, 0.5184], ["Cs", "2a", 0.332, 0.5965, 0.9572], ["Cs", "2a", 0.4768, 0.8974, 0.7207], ["Y", "2a", 0.1587, 0.1453, 0.6628], ["Y", "2a", 0.3428, 0.79, 0.3361], ["P", "2a", 0.0978, 0.6704, 0.1491], ["P", "2a", 0.1334, 0.7984, 0.5762], ["P", "2a", 0.3627, 0.1351, 0.4261], ["P", "2a", 0.3991, 0.2735, 0.8464], ["O", "2a", 0.0119, 0.2486, 0.4992], ["O", "2a", 0.0228, 0.1529, 0.7928], ["O", "2a", 0.0565, 0.616, 0.0089], ["O", "2a", 0.1149, 0.9369, 0.6248], ["O", "2a", 0.1422, 0.8146, 0.1547], ["O", "2a", 0.201, 0.7119, 0.6939], ["O", "2a", 0.2185, 0.8039, 0.4783], ["O", "2a", 0.2282, 0.6024, 0.2411], ["O", "2a", 0.2672, 0.3391, 0.7559], ["O", "2a", 0.2795, 0.1238, 0.5238], ["O", "2a", 0.2908, 0.2207, 0.3088], ["O", "2a", 0.3634, 0.1266, 0.8314], ["O", "2a", 0.3854, 0.9982, 0.3764], ["O", "2a", 0.434, 0.3152, 0.9904], ["O", "2a", 0.4785, 0.8002, 0.2072], ["O", "2a", 0.4942, 0.6908, 0.4988]], "relaxed_in": "r²SCAN", "starting_structure": "a measured one from the Crystallography Open Database"}, "ground_state": {"method": "r²SCAN", "program": "our DFT code", "energy_above_hull_meV_per_atom": 0, "magnetic_order": "none"}, "notes_on_the_results": {"notes": ["Aligned by the mean electrostatic potential, HSE06's valence-band top lies 0.81 eV below r²SCAN's, and its conduction-band bottom 0.16 eV above r²SCAN's, whose gap is 5.28 eV with the supercell's settings. Unless it is said below, a deep level stays put while those edges move, so its depth changes by that edge's shift.", "The level (+1/−1) takes more than one electron at once (negative U), and there the charge 0 lies 1.07 eV higher.", "At a charge of +1, it has 1 P at 1.62 Å, where O had 1 P at 1.52 Å. At a charge of −1, it has 4 Cs at 2.69 to 2.82 Å, 4 O at 3.02 to 3.20 Å and 1 P at 3.26 Å, where O had 1 P at 1.52 Å (of which 1 P is now 3.98 Å away), and lies 3.0 Å off the site.", "With the Fermi level at the valence-band top, the formation energy is 2.61 eV at a charge of 0. By these runs that charge is never stable.", "F₂ and O₂ are taken as no richer than at 1000 K and 1 bar, and all else is at 0 K. With the Fermi level less than 2.60 eV above the valence-band top, or less than 0.58 eV below the conduction-band bottom, its energy is below zero, so it would form until it had pushed the Fermi level back.", "At a charge of −1 it has moved so far that it is really an interstitial beside a vacancy. Only the nearest neighbours are listed, so longer bonds may be left out. HSE06 often makes so wide a gap too narrow, by a few tenths of an eV or, in the widest, by over 2 eV, so levels may lie further from one edge or both than is given, and one just inside the true gap may be missed. The edges' error also passes into the formation energies of charged states, and of those with a shallow or localised carrier."], "on_the_method": {"known_error": "Twenty donors' levels were 0.15 eV from measured ones on average, but the seven deeper than 0.1 eV were 0.4 off and the worst 1.4; formation energies were 0.5 eV off for Schottky and Frenkel pairs, nearly all in halides, and a like calculation of neutral oxygen vacancies was 0.8 eV off."}}, "run_times": {"this_property": ["Our DFT code, r²SCAN single point (56 atoms, 12 k-points): 16 s on 16 vCPUs (AMD EPYC).", "Our DFT code, HSE06 single point with band energies (56 atoms, 6 k-points, bands at 1 k-point): 6.7 min on 32 vCPUs (Intel Xeon).", "Our DFT code, r²SCAN single point with band energies (56 atoms, 3×3×3 k-mesh, bands at 4 k-points): 20 s on 16 vCPUs (AMD EPYC).", "Our DFT code, r²SCAN DFPT Γ-point phonons, permittivity and Born charges with their ground state (56 atoms, 12 k-points, further k-points of its own for the field's response): 5.5 min on 16 vCPUs (AMD EPYC).", "pydefect, finite-size charge corrections, 12 runs: 1 to 3 s each on 4 vCPUs (AMD EPYC), summing to 29 s.", "Its runs, timed or not, include those on the perfect crystal, and any on an element, but not those behind its hull of competing phases."]}}